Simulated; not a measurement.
{"material": "amorphous Hf₅₁La₃₇Zr₁₂ oxynitride with 46% N", "family": "amorphous high-κ oxides", "design": {"base": "Hf", "second": "Zr", "second_percent": 12, "third": "La", "third_percent": 37, "fourth": null, "fourth_percent": 0, "nitrogen": 46}, "nominal_atomic_percent": {"Hf": 20.6, "La": 14.95, "N": 27.42, "O": 32.19, "Zr": 4.85}, "method": "One cell of this glass, which learned potentials quenched from the melt and DFT then relaxed. One cell's values scatter about the glass's. Springs kept the hot anions from pairing. So fast a quench leaves more disorder than a real glass has, and the composition may really crystallise or unmix. VASP then calculated the cells in r²SCAN+rVV10 at one k-point, without spin. A cell counts as relaxed if no force is over 0.15 eV/Å. A learned potential proposes how the ions follow a strain or a field, and directions in which it slides are pinned. That can leave one cell's modulus a fifth too high. The moduli are Voigt's averages, an upper bound. Neighbours are counted within 1.32 times the cation's usual distance to its three nearest anions, and their means are over the cations. The mean bond length averages each kind of bond's median. The formation energy is from the elements' crystals and molecules, whose runs had their own cutoff and k-meshes, with no correction. The electrons' responses are plain r²SCAN's. The spectrum is of independent electrons on a finer mesh, with the empty bands raised by HSE06's shift. Tauc's line is fitted where α is 30,000 to 200,000 per cm, and no gap is given where it ends well below the cells' lowest transitions. The index is at 633 nm, from ε∞ in a finite field, with that spectrum's dispersion.", "check_against_measurements": {"summary": "Against measurements on dense films and bulk glasses of oxides and oxynitrides, this method's mean error, and its root-mean-square error in a change, were: density 1% low and 5% (45 cases); Young's modulus 18% low and 21% (29 cases); index 1% high and 3% (34 cases); dielectric constant κ 3% low and 37% (76 cases); Tauc gap 13% low and 23% (31 cases, and 1 with no value). Over amorphous materials of all sorts, they were 1% high and 2% for 50 bond lengths, and 1% high and 13% for 53 coordination numbers. No formation energy or thermal conductivity was compared.", "properties": {"density": {"bar": "met", "least_change_taken_as_resolved": "12%"}, "Young's modulus": {"bar": "missed, with an error in a change of 21% (23% among films), against a bar of 11% and 64% for predicting no change", "least_change_taken_as_resolved": "26%"}, "refractive index": {"bar": "missed, with an error in a change of 4.1% among films, against a bar of 3.5% and 19% for predicting no change", "least_change_taken_as_resolved": "7%"}, "dielectric constant κ": {"bar": "missed, with an error in a change of 37% (45% among films), against a bar of 15% and 90% for predicting no change", "least_change_taken_as_resolved": "57%"}, "Tauc gap": {"bar": "missed, with an error in a change of 23%, against a bar of 9% and 39% for predicting no change", "least_change_taken_as_resolved": "26%"}, "mean bond length": {"bar": "missed, with an error in a change of 2.7% among films, against a bar of 2% and 22% for predicting no change", "least_change_taken_as_resolved": "4%"}, "mean coordination number": {"bar": "missed, with an error in a change of 13% (15% among films), against a bar of 10% and 69% for predicting no change", "least_change_taken_as_resolved": "17%"}}}, "known_limit": "In the comparison with measurements, five of nine films with much La or Zr had a calculated κ of 1.6 to 1.8 times the measured one, though two of LaLuO₃ had a third too little. So a rise in κ that comes from adding either may not be real.", "atoms_in_the_cell": {"Hf": 20, "La": 15, "N": 27, "O": 32, "Zr": 5}, "density_g_per_cm3": 7.82, "youngs_modulus_gpa": 125.747, "mean_coordination": 5.975, "mean_bond_length_angstrom": 2.281, "formation_energy_ev_per_atom": -2.767, "bulk_modulus_gpa": 112.22, "shear_modulus_gpa": 47.876, "failures": [], "structure_from_the_learned_potential": {"cubic_cell_side_angstrom": 11.424, "positions_angstrom": {"Hf": [[0.098, 6.278, 2.599], [9.303, 2.872, 1.919], [3.457, 10.346, 0.564], [0.251, 8.683, 0.522], [3.098, 2.397, 9.883], [9.874, 10.318, 8.734], [6.35, 8.7, 0.517], [3.059, 3.63, 1.519], [1.35, 11.052, 9.678], [5.233, 5.794, 9.601], [3.663, 0.131, 7.308], [1.672, 8.029, 9.07], [5.966, 5.307, 2.095], [7.936, 7.48, 8.57], [2.579, 5.08, 7.806], [5.104, 8.282, 3.652], [9.51, 1.945, 9.439], [8.143, 4.468, 8.378], [1.353, 1.108, 1.374], [8.898, 8.261, 2.444]], "La": [[7.187, 6.154, 5.447], [4.18, 8.167, 6.959], [10.297, 11.219, 4.026], [6.434, 11.187, 9.383], [3.22, 5.538, 4.393], [8.85, 2.156, 6.036], [3.779, 0.863, 3.993], [2.971, 6.981, 0.548], [5.472, 3.105, 7.337], [8.5, 5.792, 0.116], [6.565, 2.569, 11.315], [7.528, 9.989, 6.173], [0.214, 4.618, 10.947], [10.909, 7.378, 6.033], [0.57, 3.306, 4.287]], "N": [[11.05, 0.677, 8.673], [7.669, 2.254, 8.655], [1.827, 3.764, 6.322], [4.114, 4.137, 9.002], [10.727, 1.132, 1.657], [7.94, 9.828, 1.227], [2.171, 1.211, 8.317], [2.177, 2.323, 2.814], [10.923, 10.172, 10.678], [7.245, 7.167, 1.838], [2.369, 10.899, 2.334], [1.272, 7.965, 2.227], [2.316, 9.887, 8.143], [7.992, 9.558, 8.552], [6.492, 6.152, 7.94], [9.215, 6.038, 9.227], [2.508, 0.524, 11.074], [5.403, 10.463, 11.318], [5.421, 6.287, 3.786], [3.489, 6.978, 9.222], [2.135, 9.189, 10.944], [7.507, 4.012, 1.611], [2.599, 11.013, 5.558], [3.342, 8.084, 4.549], [7.662, 4.057, 6.391], [1.799, 5.231, 1.662], [0.271, 9.476, 5.006]], "O": [[1.431, 3.791, 9.101], [10.202, 7.26, 1.078], [7.863, 0.588, 4.5], [9.714, 2.694, 3.882], [10.143, 3.313, 7.976], [4.529, 8.488, 1.581], [11.269, 9.029, 7.975], [5.264, 10.271, 7.474], [4.311, 2.693, 0.158], [10.496, 9.741, 2.02], [4.713, 1.411, 6.059], [4.906, 5.603, 0.383], [4.718, 1.375, 8.926], [0.714, 7.023, 10.638], [7.942, 1.183, 1.528], [4.0, 5.714, 6.497], [8.714, 0.247, 10.259], [0.704, 5.733, 4.423], [10.497, 4.554, 1.795], [9.563, 3.145, 11.066], [9.71, 10.854, 6.599], [0.084, 1.363, 5.788], [6.744, 7.459, 10.395], [1.318, 6.692, 7.525], [8.376, 9.63, 3.878], [5.441, 10.498, 3.385], [6.915, 4.52, 10.103], [9.853, 7.022, 3.78], [8.624, 7.656, 6.578], [6.044, 8.353, 5.464], [4.54, 3.969, 2.824], [1.643, 2.867, 0.107]], "Zr": [[9.592, 11.101, 0.621], [1.896, 9.31, 3.726], [0.72, 2.464, 7.566], [7.215, 11.105, 2.785], [0.771, 10.691, 6.602]]}}, "structure_relaxed_by_dft": {"cubic_cell_side_angstrom": 11.412, "positions_angstrom": {"Hf": [[0.077, 6.249, 2.593], [9.289, 2.855, 1.915], [3.45, 10.327, 0.564], [0.233, 8.66, 0.503], [3.109, 2.405, 9.873], [9.869, 10.302, 8.692], [6.328, 8.67, 0.517], [3.034, 3.613, 1.527], [1.347, 11.032, 9.677], [5.26, 5.797, 9.592], [3.683, 0.174, 7.331], [1.646, 8.014, 9.024], [5.947, 5.282, 2.099], [7.969, 7.468, 8.572], [2.621, 5.093, 7.805], [5.075, 8.262, 3.624], [9.522, 1.919, 9.452], [8.236, 4.437, 8.36], [1.333, 1.1, 1.357], [8.887, 8.247, 2.446]], "La": [[7.13, 6.15, 5.485], [4.151, 8.181, 6.934], [10.278, 11.21, 4.012], [6.444, 11.175, 9.379], [3.19, 5.528, 4.42], [8.852, 2.093, 6.035], [3.759, 0.873, 4.007], [2.963, 6.968, 0.505], [5.513, 3.127, 7.339], [8.46, 5.779, 0.118], [6.559, 2.563, 11.28], [7.498, 9.964, 6.17], [0.191, 4.618, 10.922], [10.901, 7.388, 5.994], [0.551, 3.297, 4.297]], "N": [[11.044, 0.688, 8.654], [7.708, 2.215, 8.593], [1.821, 3.783, 6.328], [4.151, 4.125, 8.994], [10.705, 1.12, 1.628], [7.901, 9.805, 1.236], [2.17, 1.229, 8.341], [2.139, 2.312, 2.817], [10.898, 10.174, 10.67], [7.209, 7.154, 1.854], [2.334, 10.888, 2.333], [1.245, 7.943, 2.202], [2.311, 9.894, 8.123], [7.99, 9.556, 8.552], [6.522, 6.156, 7.932], [9.257, 6.04, 9.246], [2.513, 0.52, 11.067], [5.382, 10.416, 11.289], [5.387, 6.28, 3.784], [3.478, 6.942, 9.212], [2.108, 9.184, 10.906], [7.481, 3.99, 1.61], [2.603, 11.047, 5.58], [3.31, 8.07, 4.535], [7.764, 4.075, 6.385], [1.788, 5.227, 1.652], [0.268, 9.508, 4.991]], "O": [[1.477, 3.828, 9.104], [10.172, 7.238, 1.07], [7.772, 0.577, 4.562], [9.719, 2.602, 3.869], [10.168, 3.357, 8.054], [4.489, 8.482, 1.564], [11.251, 8.988, 7.98], [5.256, 10.269, 7.468], [4.319, 2.697, 0.178], [10.467, 9.725, 2.019], [4.695, 1.457, 6.066], [4.945, 5.618, 0.356], [4.732, 1.385, 8.924], [0.716, 7.006, 10.606], [7.934, 1.177, 1.58], [4.079, 5.631, 6.485], [8.679, 0.26, 10.265], [0.673, 5.733, 4.421], [10.471, 4.539, 1.816], [9.537, 3.15, 11.07], [9.683, 10.86, 6.609], [0.091, 1.387, 5.818], [6.78, 7.444, 10.382], [1.432, 6.754, 7.4], [8.372, 9.643, 3.871], [5.394, 10.485, 3.349], [6.935, 4.477, 10.046], [9.84, 7.034, 3.783], [8.615, 7.65, 6.566], [6.002, 8.368, 5.431], [4.505, 3.968, 2.846], [1.649, 2.867, 0.096]], "Zr": [[9.556, 11.06, 0.617], [1.871, 9.287, 3.678], [0.736, 2.497, 7.581], [7.183, 11.086, 2.812], [0.802, 10.72, 6.592]]}}, "run_times": ["melt and quench on the learned potential PET-MAD-S 1.6 (with VASP's single points, to correct its pressure), 6 runs (99 to 104 atoms): 5,124 to 7,078 s each on 4 vCPUs (Intel Xeon).", "r²SCAN+rVV10 relaxation in VASP, 6 runs (99 to 104 atoms): 610 to 1,912 s each on 16 vCPUs (AMD EPYC, Intel Xeon).", "r²SCAN response to a field in VASP, 4 runs (99 to 104 atoms): 1,983 to 2,763 s each on 16 vCPUs (AMD EPYC, Intel Xeon).", "r²SCAN+rVV10 force constants in VASP, 4 runs (99 to 104 atoms): 779 to 1,588 s each on 16 vCPUs (AMD EPYC).", "r²SCAN+rVV10 elastic constants in VASP, 6 runs (99 to 104 atoms): 1,811 to 3,402 s each on 16 vCPUs (AMD EPYC, Intel Xeon).", "HSE06 levels in VASP, 4 runs (99 to 104 atoms): 363 to 611 s each on 16 vCPUs (AMD EPYC, Intel Xeon).", "r²SCAN optical spectrum in VASP, 4 runs (99 to 104 atoms): 866 to 1,705 s each on 16 vCPUs (AMD EPYC)."]}